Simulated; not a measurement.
{"formula": "C20H14Cl6Hg3N4", "space_group": "P-1", "property": "spin–orbit splittings at the band edges", "method": {"name": "r²SCAN with spin–orbit coupling", "program": "dft", "known_error": "In our tests on 11 semiconductors with no atom heavier than tellurium, r²SCAN's split-off energies were typically 5% under the measured ones (in Carrier and Wei, arXiv:cond-mat/0403409), while its gaps are usually too narrow, and its spin splittings have had only one test against measurement (Sakano et al., arXiv:1205.3005)."}, "notes": ["The bands, and so the gap, were made self-consistent with spin–orbit coupling, with no atom moved.", "The crystal has an inversion, which with time reversal keeps every level twofold, so no band's spins are split.", "Coordinates of k are in the reciprocal axes of the conventional cell.", "The remaining notes are on the crystal's structure and ground state.", "The gap in r²SCAN+rVV10 is typically 20 to 30% too narrow, by our tests."], "structure": {"cell": {"a": 7.413, "b": 8.23, "c": 10.598, "alpha": 97.63, "beta": 98.84, "gamma": 98.98}, "sites": [["Hg", "1a", 0, 0, 0], ["Hg", "2i", 0.36, 0.7739, 0.8744], ["C", "2i", 0.1381, 0.6106, 0.3119], ["C", "2i", 0.1503, 0.7403, 0.4161], ["C", "2i", 0.1893, 0.462, 0.334], ["C", "2i", 0.2123, 0.7203, 0.5409], ["C", "2i", 0.2543, 0.4372, 0.4609], ["C", "2i", 0.2663, 0.569, 0.5663], ["C", "2i", 0.3083, 0.2874, 0.4896], ["C", "2i", 0.3705, 0.2727, 0.6154], ["C", "2i", 0.3802, 0.4093, 0.7138], ["C", "2i", 0.4491, 0.3933, 0.8472], ["N", "2i", 0.329, 0.5513, 0.6895], ["N", "2i", 0.471, 0.5168, 0.9395], ["H", "2i", 0.0876, 0.6289, 0.2142], ["H", "2i", 0.1081, 0.856, 0.396], ["H", "2i", 0.179, 0.3614, 0.2545], ["H", "2i", 0.2193, 0.8189, 0.6214], ["H", "2i", 0.3011, 0.1864, 0.4108], ["H", "2i", 0.4147, 0.1604, 0.6418], ["H", "2i", 0.4809, 0.2727, 0.8657], ["Cl", "2i", 0.0931, 0.6779, 0.9651], ["Cl", "2i", 0.1194, 0.0487, 0.8094], ["Cl", "2i", 0.387, 0.038, 0.1702]], "relaxed_in": "r²SCAN+rVV10", "starting_structure": "a measured one from the Crystallography Open Database"}, "values": {"r²SCAN_gap_without_the_coupling_eV": 1.9, "r²SCAN_gap_with_the_coupling_eV": 1.9, "valence_top_at": "zone-boundary point k = (0, 0, 0.5)", "conduction_bottom_at": "zone-boundary point k = (0.5, −0.5, 0)", "valence_spin_splitting_meV": 0, "valence_spin_splitting_coefficient_α_eV_Å": 0, "conduction_spin_splitting_meV": 0, "conduction_spin_splitting_coefficient_α_eV_Å": 0}, "ground_state": {"method": "r²SCAN+rVV10", "program": "dft", "energy_above_hull_meV_per_atom": 275, "magnetic_order": "none"}, "notes_on_the_results": {"notes": ["Without the coupling, neither edge is a threefold level that lies clear of the other bands, so no split-off energy is given."]}, "run_times": {"this_property": ["r²SCAN single point, 2 runs (47 atoms): 15 s (18 k-points) and 41 s (72 k-points) on 16 vCPUs (Intel Xeon).", "r²SCAN single point with band energies, 2 runs (47 atoms, 18 k-points): 32 s (bands at 81 k-points) and 32 s (bands at 59 k-points) on 16 vCPUs (Intel Xeon).", "r²SCAN+SOC single point with band energies (47 atoms, 18 k-points, with a search for the band edges over many further k-points): 44 s on 16 vCPUs (Intel Xeon).", "Together these used 44 vCPU-minutes."]}}